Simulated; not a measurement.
{"material": "amorphous Hf₅₇Zr₂₃Ta₁₅Si₅ oxide", "family": "amorphous high-κ oxides", "design": {"base": "Hf", "second": "Zr", "second_percent": 23, "third": "Si", "third_percent": 5, "fourth": "Ta", "fourth_percent": 15, "nitrogen": 0}, "nominal_atomic_percent": {"Hf": 18.54, "O": 67.48, "Si": 1.63, "Ta": 4.88, "Zr": 7.48}, "method": "One cell of this glass, which learned potentials quenched from the melt and DFT then relaxed. One cell's values scatter about the glass's. Springs kept the hot anions from pairing. So fast a quench leaves more disorder than a real glass has, and the composition may really crystallise or unmix. VASP then calculated the cells in r²SCAN+rVV10 at one k-point, without spin. A learned potential proposes how the ions follow a strain or a field, and directions in which it slides are pinned. That can leave one cell's modulus a fifth too high. The moduli are Voigt's averages, an upper bound. Neighbours are counted within 1.32 times the cation's usual distance to its three nearest anions, and their means are over the cations. The mean bond length averages each kind of bond's median. The formation energy is from the elements' crystals and molecules, with no correction. The electrons' responses are plain r²SCAN's. The spectrum is of independent electrons on a finer mesh, with the empty bands raised by HSE06's shift. Tauc's line is fitted where α is 30,000 to 200,000 per cm, and no gap is given where it ends well below the cells' lowest transitions. The index is at 633 nm, from ε∞ in a finite field, with that spectrum's dispersion.", "check_against_measurements": {"summary": "Against measurements on dense films and bulk glasses of oxides and oxynitrides, this method's mean error, and its root-mean-square error in a change, were: density 1% low and 5% (45 cases); Young's modulus 18% low and 21% (29 cases); index 1% high and 3% (34 cases); dielectric constant κ 3% low and 37% (76 cases); Tauc gap 13% low and 23% (31 cases, and 1 with no value). Over amorphous materials of all sorts, they were 1% high and 2% for 50 bond lengths, and 1% high and 13% for 53 coordination numbers. No formation energy or thermal conductivity was compared.", "properties": {"density": {"bar": "met", "least_change_taken_as_resolved": "12%"}, "Young's modulus": {"bar": "missed, with an error in a change of 21% (23% among films), against a bar of 11% and 64% for predicting no change", "least_change_taken_as_resolved": "26%"}, "refractive index": {"bar": "missed, with an error in a change of 4.1% among films, against a bar of 3.5% and 19% for predicting no change", "least_change_taken_as_resolved": "7%"}, "dielectric constant κ": {"bar": "missed, with an error in a change of 37% (45% among films), against a bar of 15% and 90% for predicting no change", "least_change_taken_as_resolved": "57%"}, "Tauc gap": {"bar": "missed, with an error in a change of 23%, against a bar of 9% and 39% for predicting no change", "least_change_taken_as_resolved": "26%"}, "mean bond length": {"bar": "missed, with an error in a change of 2.7% among films, against a bar of 2% and 22% for predicting no change", "least_change_taken_as_resolved": "4%"}, "mean coordination number": {"bar": "missed, with an error in a change of 13% (15% among films), against a bar of 10% and 69% for predicting no change", "least_change_taken_as_resolved": "17%"}}}, "atoms_in_the_cell": {"Hf": 19, "O": 68, "Si": 2, "Ta": 4, "Zr": 8}, "density_g_per_cm3": 7.928, "youngs_modulus_gpa": 127.284, "mean_coordination": 6.273, "mean_bond_length_angstrom": 2.082, "formation_energy_ev_per_atom": -3.555, "bulk_modulus_gpa": 114.918, "shear_modulus_gpa": 48.382, "failures": [], "structure_from_the_learned_potential": {"cubic_cell_side_angstrom": 10.825, "positions_angstrom": {"Hf": [[10.676, 2.375, 6.891], [2.752, 5.617, 10.297], [8.446, 9.033, 10.017], [2.323, 0.138, 2.167], [5.472, 3.461, 5.895], [2.883, 1.916, 8.165], [0.412, 10.486, 8.757], [8.438, 5.265, 6.617], [1.873, 2.886, 4.225], [10.11, 0.495, 0.784], [7.546, 8.509, 2.499], [1.169, 3.205, 1.005], [0.6, 7.002, 8.062], [4.957, 6.828, 1.951], [4.247, 0.557, 4.961], [8.062, 3.137, 0.818], [7.659, 5.399, 3.259], [2.644, 9.057, 10.587], [6.33, 4.061, 9.108]], "O": [[5.943, 8.142, 6.984], [2.429, 4.882, 4.402], [2.876, 2.428, 2.357], [4.226, 0.015, 3.044], [1.214, 8.983, 7.409], [2.413, 9.05, 1.709], [6.127, 1.633, 4.821], [6.81, 10.444, 2.965], [9.441, 7.363, 10.776], [6.277, 7.302, 3.961], [8.162, 4.515, 9.947], [4.024, 9.323, 5.412], [0.086, 2.144, 4.924], [3.014, 3.612, 10.8], [3.987, 3.506, 7.441], [6.411, 10.625, 10.47], [8.895, 0.77, 4.32], [4.641, 5.334, 9.314], [10.288, 0.264, 6.789], [7.523, 10.072, 8.121], [9.324, 5.212, 4.671], [1.245, 1.218, 0.752], [9.879, 8.712, 8.509], [3.465, 7.23, 7.061], [9.258, 7.178, 6.414], [0.679, 5.066, 0.093], [3.051, 5.427, 1.774], [7.647, 3.306, 2.913], [8.863, 7.291, 3.336], [0.676, 9.768, 10.6], [0.183, 10.647, 2.552], [1.917, 5.318, 8.451], [3.882, 2.607, 4.886], [9.937, 5.809, 8.62], [8.659, 9.514, 1.137], [0.853, 1.77, 8.564], [9.21, 3.562, 7.171], [10.493, 9.004, 4.956], [5.766, 1.768, 1.853], [6.911, 7.824, 9.722], [7.564, 9.57, 5.619], [3.766, 0.0, 0.538], [0.979, 6.32, 6.181], [3.0, 0.66, 6.661], [1.642, 3.28, 6.492], [5.561, 8.8, 1.651], [3.606, 7.083, 3.578], [2.064, 0.644, 4.215], [5.476, 0.018, 6.982], [8.896, 4.947, 1.497], [8.389, 1.255, 1.633], [4.055, 7.163, 0.115], [1.732, 7.418, 9.75], [5.456, 4.918, 2.728], [4.625, 1.525, 9.204], [0.997, 6.672, 3.108], [6.802, 5.557, 7.832], [7.321, 2.161, 9.817], [10.04, 2.647, 0.392], [0.682, 3.632, 2.813], [2.461, 10.641, 8.97], [7.021, 4.62, 5.241], [4.211, 8.901, 9.037], [9.433, 0.135, 9.75], [4.612, 5.371, 5.752], [5.989, 3.873, 0.304], [6.961, 6.719, 1.649], [6.419, 2.628, 7.546]], "Si": [[6.547, 9.639, 6.85], [2.422, 5.987, 3.2]], "Ta": [[7.455, 1.406, 3.404], [9.661, 5.588, 10.573], [5.432, 10.71, 1.37], [6.326, 0.934, 8.86]], "Zr": [[10.461, 6.859, 4.547], [4.533, 3.473, 1.62], [9.302, 9.195, 6.575], [2.74, 5.122, 6.612], [3.198, 9.386, 7.352], [0.011, 0.145, 4.466], [4.792, 7.361, 5.295], [5.328, 7.205, 8.844]]}}, "structure_relaxed_by_dft": {"cubic_cell_side_angstrom": 10.785, "positions_angstrom": {"Hf": [[10.642, 2.375, 6.879], [2.721, 5.586, 10.246], [8.41, 8.996, 9.981], [2.323, 0.159, 2.159], [5.473, 3.46, 5.873], [2.886, 1.93, 8.201], [0.406, 10.46, 8.729], [8.431, 5.267, 6.632], [1.857, 2.889, 4.21], [10.066, 0.473, 0.789], [7.521, 8.479, 2.526], [1.14, 3.184, 0.974], [0.59, 7.0, 8.037], [4.957, 6.803, 1.928], [4.226, 0.575, 4.947], [8.001, 3.116, 0.827], [7.657, 5.373, 3.279], [2.638, 9.02, 10.553], [6.26, 4.011, 9.07]], "O": [[5.919, 8.091, 6.944], [2.396, 4.882, 4.378], [2.844, 2.407, 2.336], [4.231, 0.042, 3.024], [1.216, 8.964, 7.384], [2.437, 9.022, 1.711], [6.11, 1.631, 4.824], [6.78, 10.406, 2.955], [9.41, 7.336, 10.724], [6.245, 7.284, 3.945], [8.105, 4.48, 9.906], [4.0, 9.3, 5.379], [0.085, 2.139, 4.913], [2.974, 3.557, 10.699], [4.018, 3.477, 7.43], [6.429, 10.549, 10.422], [8.879, 0.729, 4.334], [4.586, 5.3, 9.27], [10.264, 0.275, 6.777], [7.512, 10.013, 8.045], [9.318, 5.19, 4.692], [1.238, 1.197, 0.722], [9.843, 8.684, 8.47], [3.455, 7.216, 7.055], [9.218, 7.171, 6.393], [0.66, 5.034, 0.064], [3.029, 5.36, 1.744], [7.641, 3.288, 2.938], [8.834, 7.263, 3.356], [0.655, 9.712, 10.562], [0.206, 10.621, 2.556], [1.878, 5.3, 8.412], [3.879, 2.637, 4.849], [9.856, 5.8, 8.553], [8.637, 9.465, 1.147], [0.847, 1.776, 8.558], [9.155, 3.534, 7.151], [10.48, 8.968, 4.95], [5.782, 1.778, 1.825], [6.884, 7.778, 9.671], [7.523, 9.51, 5.543], [3.755, 0.024, 0.526], [0.982, 6.321, 6.155], [3.002, 0.699, 6.664], [1.645, 3.278, 6.469], [5.543, 8.765, 1.645], [3.587, 7.05, 3.531], [2.089, 0.657, 4.219], [5.441, 0.001, 6.946], [8.843, 4.927, 1.495], [8.362, 1.241, 1.648], [4.034, 7.133, 0.101], [1.715, 7.389, 9.719], [5.435, 4.895, 2.727], [4.639, 1.5, 9.176], [0.978, 6.662, 3.041], [6.737, 5.494, 7.79], [7.271, 2.154, 9.821], [9.982, 2.629, 0.393], [0.669, 3.622, 2.791], [2.453, 10.609, 8.953], [7.003, 4.635, 5.226], [4.22, 8.892, 9.01], [9.375, 0.135, 9.711], [4.577, 5.355, 5.723], [5.938, 3.893, 0.304], [6.959, 6.7, 1.659], [6.435, 2.569, 7.511]], "Si": [[6.514, 9.585, 6.785], [2.397, 5.963, 3.155]], "Ta": [[7.447, 1.392, 3.416], [9.595, 5.555, 10.526], [5.428, 10.672, 1.353], [6.341, 0.911, 8.805]], "Zr": [[10.448, 6.847, 4.527], [4.503, 3.455, 1.619], [9.253, 9.174, 6.549], [2.721, 5.103, 6.589], [3.198, 9.378, 7.332], [0.05, 0.141, 4.474], [4.751, 7.332, 5.257], [5.29, 7.163, 8.802]]}}, "run_times": ["melt and quench on the learned potential PET-MAD-S 1.6 (with VASP's single points, to correct its pressure), 6 runs (99 to 102 atoms): 4,873 to 5,594 s each on 4 vCPUs (AMD EPYC).", "r²SCAN+rVV10 relaxation in VASP, 6 runs (99 to 102 atoms): 258 to 950 s each on 16 vCPUs (AMD EPYC, Intel Xeon).", "r²SCAN response to a field in VASP, 4 runs (99 to 101 atoms): 1,761 to 1,991 s each on 16 vCPUs (AMD EPYC).", "r²SCAN+rVV10 force constants in VASP, 4 runs (99 to 101 atoms): 506 to 802 s each on 16 vCPUs (AMD EPYC, Intel Xeon).", "r²SCAN+rVV10 elastic constants in VASP, 5 runs (99 to 102 atoms): 724 to 1,713 s each on 16 vCPUs (AMD EPYC, Intel Xeon).", "HSE06 levels in VASP, 4 runs (99 to 101 atoms): 210 to 270 s each on 16 vCPUs (AMD EPYC).", "r²SCAN optical spectrum in VASP, 4 runs (99 to 101 atoms): 507 to 864 s each on 16 vCPUs (AMD EPYC, Intel Xeon).", "r²SCAN+rVV10 elastic constants in VASP, with no result: 1,006 s on 16 vCPUs (AMD EPYC)."]}